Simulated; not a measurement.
{"formula": "FeCO3", "space_group": "R-3c", "property": "relaxed structure and ground state", "method": {"name": "PBE", "program": "VASP 6.6.1", "in_general": "The crystal is relaxed with density functional theory in VASP, a plane-wave PAW code, using PBE, a GGA functional, with spin. DFT starts from a learned potential's guess (PET-MAD or PET-OMat) where that lies near the starting structure, and from the starting structure too where the guess goes far. A few collinear magnetic orders are tried wherever a moment survives, and the relaxation keeps the starting symmetry unless such an order lowers it. All this is at 0 K, for perfectly ordered crystals, without zero-point energy, spin–orbit coupling, a Hubbard U or long-range dispersion forces. VASP gives the energies, forces and stresses, and our own optimiser moves the atoms and the cell, with the stress corrected for the finite cutoff."}, "caution": "Some of these results are doubtful; see the notes after them.", "values": {"volume_Å3_per_atom": 9.93, "density_g_per_cm3": 3.88, "formation_energy_eV_per_atom": -1.17, "band_gap_eV": 0.36, "least_direct_gap_eV": 0.36, "magnetic_order": "antiferromagnetic", "net_spin_moment_μB_per_formula_unit": 0.0, "largest_atomic_spin_moment_μB": 3.38}, "structure": {"cell": {"a": 4.715, "c": 15.469}, "sites": [["Fe", "6b", 0, 0, 0], ["C", "6a", 0, 0, 0.25], ["O", "18e", 0.275, 0, 0.25]], "relaxed_in": "PBE", "starting_structure": "a measured one from the Crystallography Open Database", "before_relaxation": {"space_group": "R-3c", "cell": {"a": 4.687, "c": 15.383}, "sites": [["Fe", "6b", 0, 0, 0], ["C", "6a", 0, 0, 0.25], ["O", "18e", 0.2743, 0, 0.25]]}}, "measured": ["Measured at an unlisted temperature: a = 4.687 Å and c = 15.383 Å (Elliot, Acta Crystallographica B, 2010; COD 2104746). The relaxed volume is 1.8% larger. In the measured cell, the relaxed fractional coordinates put every atom within 0.01 Å of its measured place."], "notes_on_the_results": {"notes": ["Relaxed FeCO₃: space group R-3c, 10 atoms in the primitive cell, 9.93 Å³ per atom, 3.88 g/cm³", "Neighbours: Fe has 6 O at 2.15 Å [FeO₆ octahedron]. C has 3 O at 1.30 Å. O has 1 C at 1.30 Å and 2 Fe at 2.15 Å. The shortest Fe–Fe distance is 3.75 Å.", "Formation energy: −1.170 eV per atom, from ferromagnetic bcc Fe (space group Im-3m), graphite (space group P6_3/mmc) and O₂ molecules.", "Magnetism: undecided, since the states that were compared may fill their orbitals differently. The results here are for the one that ends lowest, which is antiferromagnetic, with no net moment. Spins are opposed in 1/3 of the Fe–Fe pairs at 3.75 Å and in 2/3 at 4.72 Å. The spins form alternating (012) layers, 3.6 Å apart. The moments within atomic spheres, whose radii are about 0.4 of each atom's shortest bond and so grow with it, are Fe ±3.38; O ±0.04 and 0.00 μB.", "This is the lowest state found from 11 collinear starts. On the structure relaxed from parallel spins, rougher runs with fewer k-points give the states these energies in meV per Fe, by the share of Fe–Fe pairs that are opposed: this order (1/3 at 3.74 Å and 2/3 at 4.73 Å), −57; half at 3.74 Å and 2/3 at 4.73 Å, −47; 2/3 at 3.74 Å and 2/3 at 4.73 Å, −47; parallel, 0; all at 3.74 Å and none at 4.73 Å, +23. With each relaxed and with the full k-points, this state lies 63 meV per Fe below parallel spins. The list leaves out further states, from +11.2 up. In the list, the states at 0 and +23 are metals.", "The starting symmetry leaves electrons in a partly filled degenerate level, which this order's lower symmetry splits. Parallel spins weren't found with it split alike, so the difference between the two isn't a coupling of spins alone, and isn't counted as one.", "This order strains the crystal by up to 1.0% and shifts atoms by up to 0.02 Å, which is averaged out in the structure above. Before that averaging, Fe has 6 O (2 at 2.13, 2 at 2.16 and 2 at 2.18 Å).", "Band gap (PBE): 0.36 eV, direct. That is in the zone of the magnetic cell, which is twice as large as the crystal's primitive cell and folds its bands."]}, "run_times": {"this_calculation": ["VASP, PBE single point, 11 runs (10 atoms): from 19 s (196 k-points, light settings) to 83 s (675 k-points, spin-polarised) on 16 vCPUs, summing to 8.4 min.", "VASP, PBE single point, 6 runs (20 atoms, spin-polarised): from 73 s (98 k-points, light settings) to 12 min (100 k-points) on 32 vCPUs, summing to 28 min.", "The learned potential PET-OMat, finite-difference Hessian to precondition DFT's relaxation, 8 runs: from 8 s to 13 s (both of those: 10 atoms) on 4 vCPUs, summing to 79 s.", "VASP, PBE relaxation, 6 runs (10 atoms, spin-polarised): from 2.2 min (200 k-points, 3 steps) to 2.2 h (192 k-points, 24 steps) on 16 vCPUs, summing to 2.7 h.", "VASP, PBE relaxation, 2 runs (20 atoms, spin-polarised): 17 min (48 k-points, 3 steps) and 22 min (100 k-points, 5 steps) on 32 vCPUs.", "VASP, PBE single point with band energies (20 atoms, 100 k-points, bands at 235 k-points, spin-polarised): 32 min on 32 vCPUs (AMD EPYC).", "Together these used 99 vCPU-hours."]}}